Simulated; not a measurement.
{"formula": "Pd2MnGa", "space_group": "I4/mmm", "property": "relaxed structure and formation energy", "method": {"name": "r²SCAN", "program": "dft", "known_error": "On magnetic metals in our tests, it missed measured formation enthalpies by 0.08 eV per atom and volumes by 2% on average. Its competing phases and elements may have used any of our builds. Put on one zero, their energies agreed within 0.13 meV per atom in nine of ten, but about one magnetic run in fifty ended in another state."}, "notes": ["A learned potential took the relaxation's first steps, and DFT finished it. No distortion of lower symmetry was looked for, except any that an order of spins or orbitals brings, so the crystal may be unstable against one.", "The hull is built from a list of measured and predicted phases of these elements, in the same method. Most of those were relaxed by a learned potential and then loosely by DFT, which in a few left the potential's cell as it was.", "In our tests the cohesive energies of 22 transition metals missed by 0.4 eV per atom on average, and a compound carries its elements' errors in proportion.", "The states at the Fermi level are averaged over about 0.1 eV.", "r²SCAN can give a metal moments that are too large, or that the real one lacks, and can choose the wrong order."], "structure": {"cell": {"a": 4.489, "c": 5.805}, "sites": [["Pd", "4d", 0, 0.5, 0.25], ["Mn", "2a", 0, 0, 0], ["Ga", "2b", 0, 0, 0.5]], "relaxed_in": "r²SCAN", "before_relaxation": {"source": "a calculated one from the Alexandria database", "space_group": "Pmmn", "origin_choice": 2, "cell": {"a": 4.512, "b": 5.82, "c": 4.523}, "sites": [["Pd", "4e", 0.25, 0.0001, 0.2321], ["Mn", "2a", 0.25, 0.25, 0.7316], ["Ga", "2b", 0.25, 0.75, 0.7324]]}}, "values": {"formation_energy_eV_per_atom": -0.589, "energy_above_hull_meV_per_atom": 11, "cohesive_energy_eV_per_atom": 4.16, "band_gap_eV": 0.0, "states_at_fermi_level_per_eV_per_atom": 0.38, "unenhanced_sommerfeld_coefficient_mJ_per_K2_per_mol_of_atoms": 0.89, "density_g_per_cm3": 9.58, "volume_Å3_per_atom": 14.62, "magnetic_order": "antiferromagnetic", "kind_of_order_is_decided_in_this_method": true, "net_moment_μB_per_formula_unit": 0.0, "dimensions_of_bonding": 3, "is_polar": false, "nearest_neighbours_Å": {"Pd–Ga": 2.67, "Pd–Mn": 2.67}, "neighbours": {"Pd": "4 Mn at 2.67 Å, 4 Ga at 2.67 Å and 2 Pd at 2.90 Å", "Mn": "8 Pd at 2.67 Å and 2 Ga at 2.90 Å", "Ga": "8 Pd at 2.67 Å and 2 Mn at 2.90 Å"}, "lowest_mixture_of_other_formulas": [{"formula": "PdGa", "space_group": "P2_13", "share_of_atoms": 0.5, "formation_energy_eV_per_atom": -0.656, "structure_is_from": "the Materials Project"}, {"formula": "MnPd", "space_group": "P4/mmm", "share_of_atoms": 0.5, "formation_energy_eV_per_atom": -0.544, "structure_is_from": "the Materials Project"}], "energy_above_that_mixture_meV_per_atom": 11}, "measured": ["Measured on Pd2MnGa (L21, Fm-3m): formation enthalpy -218 kJ/mol, or -0.565 eV/atom.", "Measured on Pd2MnGa (L21, Fm-3m): formation enthalpy -218 kJ/mol."], "notes_on_the_results": {"notes": ["The crystal's relaxation began in space group Pmmn with 8 atoms in the primitive cell, and ended within 0.03 Å of the higher symmetry of space group I4/mmm.", "The formation energy is relative to fcc Pd (ferromagnetic in r²SCAN, unlike the real metal; the moments lower that metal by about 10 meV per Pd atom), antiferromagnetic δ-Mn (lower in r²SCAN than its usual form) and α-Ga.", "Another structure of this formula, one from the Materials Project in space group Fm-3m, lies 2 meV per atom above the crystal, which counts as a tie, and has nearly the same volume."]}, "run_times": {"relaxation_and_ground_state": ["The learned potential PET-OMat, first guess at the structure, which DFT may not use (8 atoms): 8 s on 4 vCPUs (AMD EPYC).", "r²SCAN single point, 10 runs (8 atoms, spin-polarised): from 13 s (72 k-points) to 40 s (392 k-points, light settings) on 4 vCPUs (Intel Xeon), summing to 3.8 min.", "r²SCAN single point, 10 runs (16 atoms, spin-polarised): from 9 s (180 k-points, light settings) to 35 s (384 k-points) on 16 vCPUs (Intel Xeon), summing to 2.8 min.", "r²SCAN relaxation, 10 runs (spin-polarised): from 20 s (8 atoms, 336 k-points, 6 steps) to 82 s (16 atoms, 180 k-points, 8 steps) on 16 vCPUs (Intel Xeon), summing to 7.8 min.", "r²SCAN single point with band energies (16 atoms, 384 k-points, bands at 161 k-points, spin-polarised): 79 s on 16 vCPUs (Intel Xeon).", "Together these used 3.4 vCPU-hours."]}}